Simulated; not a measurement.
{"formula": "C30H8F10N4", "space_group": "P-1", "property": "refractive index and optical absorption", "method": {"name": "r²SCAN+rVV10 by independent particles, moved to HSE06's gap, without excitons, local fields, phonons or spin–orbit coupling", "program": "dft", "known_error": "In our tests on three crystals of molecules or rare-gas atoms the refractive index was 6 to 9% too high, partly because their relaxed cells are denser than the measured ones."}, "notes": ["Local fields, which are strong in a molecule or a molecular ion, would lower the index most along its bonds, and can halve the birefringence.", "The onsets rest on HSE06's gap, which is too narrow in such crystals, and leave out excitons, which lower a real edge and so take back much of that error, or reverse it. In our two tests, that gap lay 0.3 and 0.4 eV above the measured edge of absorption.", "Coordinates of k are in the reciprocal axes of the conventional cell."], "caution": "The crystal's structure or ground state is in some doubt; see the notes after the results.", "values": {"refractive_index_at_long_wavelengths": 2.08, "electronic_permittivity": 4.44, "refractive_index_at_589_nm": 2.58, "refractive_index_at_589_nm_by_polarisation": {"at 25° from b": 1.77, "at 18° from c": 2.36, "at 40° from a": 3.61}, "birefringence_at_long_wavelengths": 0.737, "birefringence_at_589_nm": 1.845, "abbe_number": null, "onset_of_direct_absorption_at_1_per_μm_eV": 1.81, "onset_above_band_gap_eV": 0.01, "onset_of_direct_absorption_at_10_per_μm_eV": 2.21, "direct_absorption_at_589_nm_per_μm": 7.0, "efficiency_of_an_ideal_solar_cell_0.5_μm_thick_by_direct_absorption_percent": 26.5}, "structure": {"cell": {"a": 5.834, "b": 7.285, "c": 13.109, "alpha": 86.86, "beta": 85.4, "gamma": 73.1}, "sites": [["C", "2i", 0.006, 0.0588, 0.1442], ["C", "2i", 0.0681, 0.9845, 0.043], ["C", "2i", 0.2119, 0.9841, 0.2011], ["C", "2i", 0.2116, 0.6029, 0.6679], ["C", "2i", 0.2081, 0.8141, 0.8154], ["C", "2i", 0.2189, 0.4403, 0.0941], ["C", "2i", 0.2196, 0.7763, 0.7044], ["C", "2i", 0.225, 0.5714, 0.5639], ["C", "2i", 0.2477, 0.7151, 0.4936], ["C", "2i", 0.245, 0.9171, 0.6318], ["C", "2i", 0.2595, 0.8886, 0.5276], ["C", "2i", 0.3685, 0.4028, 0.1727], ["C", "2i", 0.3886, 0.8713, 0.1398], ["C", "2i", 0.4109, 0.7268, 0.8664], ["C", "2i", 0.4562, 0.7545, 0.9705], ["H", "2i", 0.036, 0.5319, 0.0928], ["H", "2i", 0.2277, 0.0148, 0.2792], ["H", "2i", 0.3305, 0.4592, 0.2486], ["H", "2i", 0.4304, 0.2111, 0.847], ["N", "2i", 0.3053, 0.8685, 0.0442], ["N", "2i", 0.3251, 0.3426, 0.0068], ["F", "2i", 0.1914, 0.4603, 0.7327], ["F", "2i", 0.2194, 0.403, 0.531], ["F", "2i", 0.2615, 0.686, 0.3937], ["F", "2i", 0.2587, 0.0849, 0.6625], ["F", "2i", 0.2845, 0.0262, 0.4597]], "relaxed_in": "r²SCAN+rVV10", "starting_structure": "a measured one from the Crystallography Open Database"}, "ground_state": {"method": "r²SCAN+rVV10", "program": "dft", "energy_above_hull_meV_per_atom": 362, "magnetic_order": "none"}, "notes_on_the_results": {"notes": ["Every transition is moved up by 0.48 eV, which makes the least direct gap 1.81 eV, as in HSE06. That is also its band gap, to within 0.02 eV.", "The transition across r²SCAN+rVV10's least direct gap, at a point near k = (0.02, 0.39, 0.41), is weak: its Kane energy 2|p|²/m is 0.16 eV, as a mean over polarisations. The first transition at that point whose mean Kane energy is 1 eV or more lies 1.67 eV higher.", "Some polarisation reaches 1 per μm at 1.81 eV, and at 2.25 eV all of them do, a spread of 0.44 eV. The first polarisation lies at 45° from a and the last at 44° from c, 78° apart.", "Up to 9 eV, the mean ε₂, smoothed by 0.1 eV, has 6 peaks, of which the lowest in energy and the most prominent are 5.1 at 2.4 eV, 2.7 at 3.0 eV, 3.5 at 4.0 eV and 4.3 at 5.6 eV.", "Light of 589 nm lies above the direct gap, so the index there is the real part of a complex one, which we haven't tested and which can change fast with the wavelength. The mean index doesn't rise from 656 nm to 486, where it is 2.50 and 1.63, so it has no Abbe number.", "The mean indices, the absorption, its onsets and the efficiency are from n and k averaged over the three principal polarisations, whose permittivities are the eigenvalues of the complex tensor. The electronic permittivity is the mean of those eigenvalues in the static limit, and so needn't be the mean index squared. At 589 nm the three polarisations have indices of 1.77, 2.38 and 3.60, and coefficients 4πk/λ of 0.49, 0.82 and 20 per μm. The principal polarisations aren't all linear here, so their indices differ from those of linear ones, which give the birefringence. The onsets that are given for single polarisations are for linear ones, which needn't be these. Where the polarisations differ much, a real film or powder can be far from their mean, depending on its grains' size and orientation.", "Sunlight (AM1.5G) offers 19.6 mA/cm² above the band gap of 1.80 eV, of which a film 500 nm thick on a mirror, with no reflection at its front, absorbs 19.1. With only the radiative loss of a perfect absorber with that gap, a film's efficiency would be 26.5%.", "The remaining notes are on the crystal's structure and ground state.", "In our tests on crystals of molecules, so narrow a gap in r²SCAN+rVV10 was typically 25 to 40% narrower than HSE06's, which may itself be too narrow."]}, "run_times": {"this_property": ["HSE06 single point with band energies (52 atoms, 30 k-points, bands at 10 k-points): 74 s on 32 vCPUs (Intel Xeon).", "r²SCAN+rVV10 single point with independent-particle optics (52 atoms, 40 k-points, 20-point k-mesh for the optics, 237 bands, k·p interpolation between the k-points): 62 s on 16 vCPUs (Intel Xeon).", "r²SCAN+rVV10 single point with independent-particle optics (52 atoms, 40 k-points, 1 k-point for the optics, 63 empty bands): 37 s on 16 vCPUs (Intel Xeon).", "Together these used 66 vCPU-minutes."]}}